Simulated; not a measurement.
{"formula": "Cu2HgGeTe2Se2", "space_group": "C2", "property": "point defect", "of": {"defect": "Fe on Cu's site"}, "method": {"name": "r²SCAN+rVV10 supercell at one k-point, searched from several starting structures in PBEsol, corrected for its size, and set against HSE06's band edges", "program": "VASP 6.6.1, with our DFT code for the band edges and the permittivity, and pydefect 0.10.1 for the correction", "known_error": "Twenty-nine levels of Ti to Cu, nearly all in tetrahedral semiconductors, were 0.2 eV from measured ones on average, but both in gaps of over 3.5 eV were 0.8 too high; formation energies were 0.5 eV off for Schottky and Frenkel pairs, nearly all in halides, and a like calculation of neutral oxygen vacancies was 0.8 eV off; those tests had no host whose gap r²SCAN closes."}, "notes": ["Where Fe has a partly filled d or f shell, its levels are less sure, since r²SCAN misplaces such a shell.", "Only the nearest neighbours are listed, so longer bonds may be left out.", "The remaining notes are on the crystal's structure and ground state.", "r²SCAN+rVV10 puts Cu's and Ag's filled d levels too high, so such a compound's gap is typically 0.6 to 1.1 eV too narrow, and can close."], "caution": "Some of these results are doubtful; see the notes after them.", "structure": {"cell": {"a": 12.838, "b": 5.965, "c": 5.95, "beta": 116.75}, "sites": [["Cu", "4c", 0.2498, 0, 0.2773], ["Hg", "2a", 0, 0.5035, 0], ["Ge", "2b", 0, 0.0315, 0.5], ["Te", "4c", 0.1416, 0.7773, 0.8699], ["Se", "4c", 0.134, 0.2424, 0.3976]], "relaxed_in": "r²SCAN+rVV10", "starting_structure": "a calculated one from the Open Quantum Materials Database"}, "values": {"host_band_gap_eV": 0.42, "stable_charges": [1, 0], "further_charges_may_be_stable": true, "transition_levels": [{"charges": "+1/0", "above_valence_band_eV": null, "below_conduction_band_eV": null}], "formation_energy_with_fermi_level_at_valence_band_top_eV": {"+1": 0.18, "0": null}, "formation_energy_with_fermi_level_in_mid_gap_eV": 0.4, "growth_for_these_energies": {"favours_the_defect": "most", "chemical_potentials_from_elements_at_0_K_eV": {"Fe": -0.34, "Cu": -0.15}, "in_equilibrium_with": ["the phases into which the crystal would decompose, in its place", "solid GeTe from Alexandria", "solid Cu₅Ge₂Se₇ (structure by analogy)", "solid Cu₃GeTe₄ (structure by analogy)", "solid CuFeSe₂ from our own calculations"]}, "unpaired_electrons": {"+1": 4}}, "ground_state": {"method": "r²SCAN+rVV10", "program": "our DFT code", "energy_above_hull_meV_per_atom": 20, "magnetic_order": "none"}, "notes_on_the_results": {"notes": ["Charges from +3 to −3 were calculated, in a supercell of 48 atoms whose images lie 11.1 Å apart. There, at one mean-value k-point, away from Γ, VASP relaxed 39 defect structures with PBEsol, and then, with r²SCAN+rVV10, the best at each charge that the defect held. A relaxation stops, often at its first step in the second functional, once it is predicted to gain under 4 meV more in the first or 8 meV in the second, and that gain is counted. One that runs out of steps may have up to 50 meV left. The size correction (after Kumagai and Oba) uses a static permittivity of 16.2 to 19.0 by axis, from our DFT code's perturbation theory with r²SCAN. That functional gives this crystal next to no gap, so the permittivity is a rough one, from a coarse k-mesh that avoids the points of high symmetry.", "Aligned by the mean electrostatic potential, HSE06's valence-band top lies 0.41 eV below r²SCAN+rVV10's, and its conduction-band bottom 0.01 eV above r²SCAN+rVV10's, whose gap is 0.01 eV with the supercell's settings. Since its bands meet or nearly do, r²SCAN+rVV10's edges needn't be the same states as HSE06's, so whatever rests on them is rough. Spin–orbit coupling is left out, and may narrow that gap by up to a few tenths of an eV. Unless it is said below, a deep level stays put while those edges move, so its depth changes by that edge's shift.", "The level (+1/0) isn't given: a further electron may well be held like the one before it, but this method can't show how deeply. It isn't known whether the defect can turn negative.", "At a charge of +1, with four unpaired electrons and 89% of the atoms' spin on one Fe, it has 2 Se at 2.42 Å and 2 Te at 2.61 Å, where Cu had 2 Se at 2.40 Å and 2 Te at 2.56 Å.", "These energies put the crystal 20 meV per atom above its competing phases of other formulas, which is within the functional's error, so it is taken as level with them, which narrows the chemical potentials' range or fixes them.", "These further numbers aren't settled. By r²SCAN+rVV10's own states, at +3, +2, +1, 0, −1, −2 and −3, (+1/0) lies 0.18 eV inside the conduction band.", "These numbers aren't settled, and are only for information. With the Fermi level at the valence-band top, the formation energy came out at 2.42 eV at a charge of +3 and 0.60 eV or less at 0. A bound isn't a run's energy, but that of the next charge with a weakly bound carrier added.", "With the Fermi level at the valence-band top, the formation energy is 1.95 eV at a charge of −1 and 3.06 eV at −2. By these runs those charges are never stable, and in a larger cell the defect may not keep them."]}, "run_times": {"this_property": ["Our DFT code, r²SCAN single point (8 atoms, 48 k-points): 11 s on 4 vCPUs (AMD EPYC).", "Our DFT code, r²SCAN single point (8 atoms, 432 k-points): 17 s on 16 vCPUs (AMD EPYC).", "Our DFT code, r²SCAN single point with band energies (8 atoms, 216 k-points, bands at 282 k-points): 35 s on 16 vCPUs (AMD EPYC).", "Our DFT code, r²SCAN single point with band energies, 3 runs (8 atoms): from 13 s (5×5×5 k-mesh, bands at 4 k-points) to 29 s (216 k-points, bands at 15 k-points) on 4 vCPUs (AMD EPYC), summing to 69 s.", "Our DFT code, HSE06 single point with band energies, 2 runs (8 atoms, 75 k-points): 2.3 min (bands at 2 k-points) and 2.4 min (bands at 5 k-points) on 16 vCPUs (AMD EPYC).", "Our DFT code, HSE06 single point (8 atoms, 75 k-points): 1.8 min on 16 vCPUs (AMD EPYC).", "Our DFT code, r²SCAN DFPT permittivity and Born charges with their ground state (8 atoms, 42 k-points): 3.1 min on 16 vCPUs (AMD EPYC).", "Our DFT code, r²SCAN DFPT Γ-point phonons with their ground state (8 atoms, 42 k-points): 14 min on 16 vCPUs (AMD EPYC).", "pydefect, finite-size charge corrections, 44 runs: 1 to 5 s each on 4 vCPUs, summing to 2.0 min.", "Its runs, timed or not, include those on the perfect crystal, and any on an element, but not those behind its hull of competing phases."]}}